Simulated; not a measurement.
{"material": "bilayer LiClO₂", "family": "bilayers of layered halides, oxides and other crystals", "design": {"layer": "LiClO2"}, "joint": "bilayer LiClO₂", "method": "Two layers in vacuum, at 0 K, with their atoms and lattice relaxed in r²SCAN+rVV10 (PAW, 500 eV, and 700 eV for the lattice). They are also pressed up to 1.2 Å closer and relaxed again, and the lower minimum is kept. Stiffnesses are those between the layers' centres of mass, with each plane of atoms free to move as a whole, and that for shear is the mean of two directions. The parted layers keep the joint's lattice. Where a crystal has two unlike gaps that alternate, only one is calculated. Band gaps are found on a k-mesh, where any spin–orbit shift is r²SCAN's, and any shift to HSE06 is interpolated from a mesh that may be coarser. Energies and forces have no spin–orbit coupling or dipole correction. No other stacking, magnetic order or charge-density wave is sought.", "check_against_measurements": {"summary": "The gap was compared with those of 43 bulk crystals (Crystallography Open Database), 36 of them with halogens outermost. On the 40 that gave a value it was 0.02 Å too wide on average, and 0.11 Å off in a change between two of them, against 1.0 Å for predicting none. Only three had gaps under 2 Å, which came out about 0.16 Å too narrow, and without them the error is 0.09 Å against 0.46. All but one had at most 8 atoms in a layer's cell, as only half of the list does. The comparison leaves out hydroxides, which are unchecked, and five layers with pnictogens outermost that had been compared earlier, one of which was 1.1 Å wider than its bulk crystal. The stiffnesses were compared with 13 crystals' each, nearly all from a bulk crystal's elastic constants or vibrations, which needn't be a bilayer's. A change in the shear stiffness was off by a factor of 2.3, against 2.7 for predicting none, and one in the normal stiffness by a factor of 2.6, which is no better than predicting none. Without that same pnictogen the factors are 1.5 and 1.9. The work of separation is unchecked.", "properties": {"gap between the layers": {"bar": "met", "least_change_taken_as_resolved": "0.35 Å"}}, "failed": {"normal stiffness": "an error in a change of 0.96 in the logarithm, against a bar of 0.25 and 0.88 for predicting no change"}}, "start": "The layers began as they lie in a measured crystal, of space group 138 (the Crystallography Open Database's entry 2014617; Smolentsev and Naumov, Acta Crystallographica C, 2005). Their gap began at 1.43 Å. Once relaxed, they were pressed 1.2 Å closer and relaxed again, which led to the same energy, within 0.002 J/m².", "spins": "The calculation has no spin polarisation.", "k_mesh": [12, 12], "values": {"normal_stiffness_GPa_per_nm": 57.5, "breathing_mode_per_cm": 52.9, "breathing_mode_share_of_rigid_motion": 0.98, "shear_stiffness_GPa_per_nm": 31.4, "shear_modes_per_cm": [10.3, 51.6], "gap_between_outermost_nuclei_angstrom": 1.287, "nearest_atoms": "O–Cl", "nearest_distance_angstrom": 2.97, "work_of_separation_J_per_m2": 0.286, "rigid_pull_angstrom_and_J_per_m2": [[-0.3615, 0.0717], [-0.1815, 0.0144], [-0.0015, 0.0], [0.1785, 0.009], [0.3585, 0.0299], [0.5385, 0.0558], [0.7185, 0.0829], [0.8985, 0.1091], [1.0785, 0.1334]], "one_layer_as_it_lies_in_the_joint": {"method": "HSE06 without spin–orbit coupling", "band_gap_eV": 5.36}, "bilayer": {"method": "HSE06 without spin–orbit coupling", "band_gap_eV": 4.48}}, "structure_before_relaxing": {"lattice_angstrom": [[4.722, 0.0, 0.0], [0.0, 4.722, 0.0], [0.0, 0.0, 25.92]], "symbols": ["Li", "Li", "Cl", "O", "Cl", "O", "O", "O", "Li", "Li", "Cl", "Cl", "O", "O", "O", "O"], "positions_angstrom": [[0.0, 0.0, 10.386], [2.361, 2.361, 10.386], [2.361, 0.0, 8.528], [3.275, 3.808, 9.433], [0.0, 2.361, 12.243], [3.808, 1.447, 11.338], [0.914, 3.275, 11.338], [1.447, 0.914, 9.433], [2.361, 2.361, 15.534], [0.0, 0.0, 15.534], [0.0, 2.361, 17.392], [2.361, 0.0, 13.677], [3.808, 3.275, 16.487], [0.914, 1.447, 16.487], [3.275, 0.914, 14.582], [1.447, 3.808, 14.582]], "layer": [0, 0, 0, 0, 0, 0, 0, 0, 1, 1, 1, 1, 1, 1, 1, 1]}, "structure": {"lattice_angstrom": [[4.6697, -0.0176, 0.0], [-0.0176, 4.6697, 0.0], [0.0, 0.0, 25.92]], "symbols": ["Li", "Li", "Cl", "O", "Cl", "O", "O", "O", "Li", "Li", "Cl", "Cl", "O", "O", "O", "O"], "positions_angstrom": [[0.0, 0.0, 10.448], [2.326, 2.326, 10.448], [2.335, -0.009, 8.595], [3.234, 3.744, 9.489], [-0.009, 2.335, 12.317], [3.749, 1.405, 11.402], [0.903, 3.247, 11.402], [1.418, 0.908, 9.489], [2.326, 2.326, 15.474], [0.0, 0.0, 15.474], [-0.009, 2.335, 17.327], [2.335, -0.009, 13.604], [3.744, 3.234, 16.433], [0.908, 1.418, 16.433], [3.247, 0.903, 14.52], [1.405, 3.749, 14.52]], "layer": [0, 0, 0, 0, 0, 0, 0, 0, 1, 1, 1, 1, 1, 1, 1, 1]}, "run_times": ["r²SCAN+rVV10 relaxation of the lattice in the DFT code, 2 runs (16 atoms): 136 to 216 s each on 16 vCPUs (AMD EPYC).", "r²SCAN+rVV10 relaxation, 3 runs (8 to 16 atoms): 7 to 35 s each on 16 vCPUs (AMD EPYC).", "r²SCAN+rVV10 single points, 9 runs (16 atoms): 28 to 242 s each on 16 vCPUs (AMD EPYC, Intel Xeon).", "r²SCAN+rVV10 band edges, 4 runs (8 to 16 atoms): 5 to 9 s each on 16 vCPUs (AMD EPYC).", "HSE06 band edges, 2 runs (8 to 16 atoms): 49 to 74 s each on 16 vCPUs (AMD EPYC)."]}